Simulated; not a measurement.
{"material": "ZrTe₃ on 3C-SiC(001)", "family": "contacts to silicon carbide", "design": {"semiconductor": "3C-SiC", "face": "(001)", "contact": "ZrTe3"}, "name": "ZrTe₃ on 3C-SiC(001)", "semiconductor": "3C-SiC", "semiconductor_face": "(001)", "contact": "ZrTe3", "contact_structure": "relaxed from COD 1559502", "contact_space_group": "P2_1/m", "spin": "none, so any magnetic order is left out", "terminating_element": null, "segregated_element": null, "method": "Periodic cells of alternating semiconductor and contact, each with two interfaces and its own orientation of the contact, which takes the strain. The learned potential PET-MAD chose each cell's endings and arrangement. Our DFT code then relaxed all but the semiconductor's middle in r²SCAN (PAW, 480 eV). A barrier joins r²SCAN's Fermi level to the bulk's HSE06 band edges through the electrostatic potential in that middle, with spin–orbit coupling in the valence edge. It and the interface energy are means of the cell's two interfaces. The interface energy is against the bulk semiconductor and the strained contact, whose strain energy is the learned potential's, at the chemical potentials given, which are in the middle of any range that is left free, and against the pure element for any added atoms. That with no reservoir has each cell at the potentials that favour it least, of those that the two crystals allow. A relaxation has settled once its forces are under 0.12 eV/Å and the next step promises under 0.03 eV, or once they are under 0.35 eV/Å and two steps have gained under 0.03 eV.", "check_against_measurements": {"summary": "This method failed its comparison with measurements on such contacts. Against 8 published barriers of cleanly laid or reacted contacts on bare 6H-SiC, it was 0.39 eV off (root mean square), and 0.18 eV too high on average. Seven more, on oxygen-covered 3C-SiC, were 0.71 eV too low. Over all 15, the difference between two contacts was 0.51 eV off, which is worse than the 0.41 eV of predicting none, and had the right sign in only 12 of 23 pairs that differ by 0.2 eV or more. Most compounds, and interface energies, are unchecked. The calculated gaps are 0.11 to 0.14 eV under the measured ones in Hara's thesis (Kyoto University). So these values are this method's, and aren't known to be a real contact's.", "properties": {}}, "notes": ["with one cell, the barrier is that of the arrangement found, and another search could give a different one", "every interface is clean and at 0 K; the search lets the outer 3 to 4 Å of each crystal mix, which for a reactive metal can take up most or all of the contact, as that may be only 11 Å thick", "the search is short and can miss the lowest arrangement, and the barriers have no image lowering or band bending", "the k-mesh is shifted to leave out the zone's centre, so states at a band's very edge aren't sampled; a negative barrier means that the Fermi level lies in the band, and its size is rough", "VASP supplied the band edges' small steps from the k-mesh to the true extrema, and the spin–orbit shift"], "caution": "Some of these results are doubtful; see the notes after them.", "electron_barrier_eV": -0.12, "hole_barrier_eV": 2.35, "hse06_band_gap_eV": 2.22, "interface_energy_J_per_m2": 1.41, "interface_energy_with_no_reservoir_J_per_m2": 2.23, "values_are": "means over the cells", "cells_without_a_result": 0, "barrier_standard_error_eV": 0.31, "barrier_standard_error_is": "from the difference between a cell's two interfaces", "chemical_potentials_against_the_elements_eV": {"Si": -0.36, "C": -0.36, "Zr": -1.65, "Te": -0.55}, "cells": [{"contact_face": "(001)", "contact_strains_percent": [3.0, 2.7], "area_angstrom2": 75.8, "formula": "C72Si80Te27Zr6", "electron_barrier_eV": -0.12, "hole_barrier_eV": 2.35, "interface_energy_J_per_m2": 1.41, "rough_electron_barriers_at_the_semiconductors_upper_and_lower_faces_from_the_field_in_its_middle_eV": [-0.43, 0.19], "k_mesh": [4, 2, 1], "largest_force_eV_per_angstrom": 0.132, "relaxation_settled": true, "thickest_mixed_layer_angstrom": 0.0, "contact_atoms": 33, "contact_atoms_over_3.6_angstrom_from_the_semiconductors": 24, "structure_from_the_learned_potential": {"lattice_angstrom": [[6.157, 0.0, 0.0], [0.0, 12.314, 0.0], [-0.289, 1.573, 37.677]], "species": ["Te", "Te", "Te", "Te", "Si", "Si", "Si", "Si", "Si", "Si", "Si", "Si", "C", "C", "C", "C", "C", "C", "C", "C", "Si", "Si", "Si", "Si", "Si", "Si", "Si", "Si", "C", "C", "C", "C", "C", "C", "C", "C", "Si", "Si", "Si", "Si", "Si", "Si", "Si", "Si", "C", "C", "C", "C", "C", "C", "C", "C", "Si", "Si", "Si", "Si", "Si", "Si", "Si", "Si", "C", "C", "C", "C", "C", "C", "C", "C", "Si", "Si", "Si", "Si", "Si", "Si", "Si", "Si", "C", "C", "C", "C", "C", "C", "C", "C", "Si", "Si", "Si", "Si", "Si", "Si", "Si", "Si", "C", "C", "C", "C", "C", "C", "C", "C", "Si", "Si", "Si", "Si", "Si", "Si", "Si", "Si", "C", "C", "C", "C", "C", "C", "C", "C", "Si", "Si", "Si", "Si", "Si", "Si", "Si", "Si", "C", "C", "C", "C", "C", "C", "C", "C", "Si", "Si", "Si", "Si", "Si", "Si", "Si", "Si", "C", "C", "C", "C", "C", "C", "C", "C", "Si", "Si", "Si", "Si", "Si", "Si", "Si", "Si", "Te", "Te", "Te", "Te", "Te", "Te", "Te", "Te", "Te", "Te", "Te", "Zr", "Zr", "Zr", "Te", "Te", "Te", "Te", "Te", "Te", "Zr", "Zr", "Zr", "Te", "Te", "Te", "Te", "Te", "Te"], "cartesian_positions_angstrom": [[-0.0, 4.618, -12.153], [3.078, 1.541, -12.147], [0.0, 10.785, -12.149], [3.078, 7.697, -12.143], [4.32, 4.622, -10.338], [4.915, 1.543, -10.336], [1.836, 4.623, -10.338], [1.241, 1.542, -10.336], [1.837, 10.78, -10.334], [4.915, 7.702, -10.334], [4.32, 10.779, -10.334], [1.241, 7.702, -10.334], [1.538, 3.083, -9.267], [4.617, 3.083, -9.266], [4.617, 0.005, -9.264], [4.617, 9.24, -9.262], [1.538, 6.161, -9.265], [1.538, 0.005, -9.263], [4.617, 6.161, -9.265], [1.538, 9.241, -9.263], [3.078, 3.055, -8.172], [3.078, 0.031, -8.169], [-0.0, 3.11, -8.172], [-0.001, 6.132, -8.171], [3.078, 6.188, -8.17], [3.078, 9.212, -8.169], [-0.0, 9.267, -8.169], [6.156, 12.291, -8.17], [3.078, 4.621, -7.1], [-0.001, 7.699, -7.1], [-0.001, 1.544, -7.101], [3.078, 10.778, -7.099], [3.078, 1.543, -7.068], [3.078, 7.699, -7.068], [-0.001, 4.621, -7.068], [-0.001, 10.779, -7.067], [4.623, 1.542, -5.989], [1.544, 4.619, -5.99], [4.622, 7.698, -5.989], [4.612, 4.619, -5.99], [1.533, 1.542, -5.99], [4.612, 10.777, -5.989], [1.533, 7.698, -5.989], [1.544, 10.777, -5.989], [1.539, 0.002, -4.902], [1.539, 3.08, -4.902], [1.539, 6.158, -4.902], [1.539, 9.237, -4.902], [4.617, 0.002, -4.902], [4.618, 3.08, -4.902], [4.617, 6.158, -4.902], [4.617, 9.237, -4.902], [3.079, 9.236, -3.81], [3.079, 0.0, -3.81], [3.079, 3.079, -3.81], [3.079, 6.157, -3.81], [6.157, 9.236, -3.81], [6.157, 0.0, -3.81], [6.157, 3.079, -3.81], [0.0, 6.157, -3.81], [3.079, 10.775, -2.721], [3.079, 1.539, -2.721], [3.079, 4.618, -2.721], [3.079, 7.696, -2.721], [6.157, 10.775, -2.721], [6.157, 1.539, -2.721], [6.157, 4.618, -2.721], [0.0, 7.696, -2.721], [4.618, 7.696, -1.633], [4.618, 10.775, -1.633], [4.618, 1.539, -1.633], [4.618, 4.618, -1.633], [1.539, 7.696, -1.633], [1.539, 10.775, -1.633], [1.539, 1.539, -1.633], [1.539, 4.618, -1.633], [4.618, 9.236, -0.544], [4.618, 0.0, -0.544], [4.618, 3.079, -0.544], [4.618, 6.157, -0.544], [1.539, 9.236, -0.544], [1.539, 0.0, -0.544], [1.539, 3.079, -0.544], [1.539, 6.157, -0.544], [0.0, 6.157, 0.544], [0.0, 9.236, 0.544], [0.0, 0.0, 0.544], [0.0, 3.079, 0.544], [3.079, 6.157, 0.544], [3.079, 9.236, 0.544], [3.079, 0.0, 0.544], [3.079, 3.079, 0.544], [0.0, 7.696, 1.633], [0.0, 10.775, 1.633], [0.0, 1.539, 1.633], [0.0, 4.618, 1.633], [3.079, 7.696, 1.633], [3.079, 10.775, 1.633], [3.079, 1.539, 1.633], [3.079, 4.618, 1.633], [1.539, 4.618, 2.721], [1.539, 7.696, 2.721], [1.539, 10.775, 2.721], [1.539, 1.539, 2.721], [4.618, 4.618, 2.721], [4.618, 7.696, 2.721], [4.618, 10.775, 2.721], [4.618, 1.539, 2.721], [1.539, 6.157, 3.81], [1.539, 9.236, 3.81], [1.539, 0.0, 3.81], [1.539, 3.079, 3.81], [4.618, 6.157, 3.81], [4.618, 9.236, 3.81], [4.618, 0.0, 3.81], [4.618, 3.079, 3.81], [3.079, 3.085, 4.898], [3.079, 6.146, 4.898], [3.079, 9.238, 4.884], [3.079, -0.006, 4.884], [6.158, 3.084, 4.905], [6.157, 6.147, 4.905], [6.158, 9.227, 4.878], [0.0, 0.005, 4.878], [6.158, 10.773, 5.94], [3.079, 7.69, 5.972], [3.079, 1.542, 5.972], [3.079, 10.773, 5.982], [6.157, 7.687, 5.992], [6.158, 1.544, 5.992], [3.079, 4.616, 6.046], [6.157, 4.615, 6.056], [4.654, 10.771, 7.028], [1.506, 10.771, 7.028], [1.556, 7.711, 7.048], [4.602, 7.711, 7.049], [1.557, 1.517, 7.049], [4.602, 1.517, 7.049], [4.615, 4.613, 7.148], [1.544, 4.613, 7.148], [1.53, 9.241, 8.127], [4.628, 9.241, 8.127], [1.53, 12.301, 8.127], [4.629, 12.302, 8.127], [4.608, 6.193, 8.228], [1.55, 6.193, 8.228], [4.608, 3.034, 8.229], [1.55, 3.034, 8.229], [3.08, 9.607, 9.129], [3.08, 11.935, 9.125], [0.001, 8.983, 9.204], [6.159, 0.24, 9.208], [6.157, 6.543, 9.247], [6.158, 2.682, 9.246], [3.079, 6.344, 9.299], [3.079, 2.88, 9.299], [0.006, 10.768, 11.02], [0.004, 4.614, 11.078], [3.088, 8.105, 11.111], [3.087, 1.118, 11.113], [3.081, 4.612, 11.138], [4.511, 10.813, 14.857], [4.472, 2.612, 14.888], [4.469, 6.693, 14.892], [1.089, 10.797, 14.959], [1.061, 2.581, 14.874], [1.057, 6.692, 14.872], [5.841, 0.543, 16.593], [5.852, 4.642, 16.583], [5.84, 8.745, 16.591], [2.777, 0.542, 17.664], [2.772, 4.639, 17.658], [2.776, 8.747, 17.662], [5.844, 10.804, 18.74], [5.849, 2.599, 18.741], [5.85, 6.694, 18.734], [2.775, 10.805, 19.818], [2.772, 2.594, 19.823], [2.772, 6.692, 19.813], [1.399, 0.543, 21.503], [1.404, 4.649, 21.511], [1.403, 8.749, 21.494], [4.127, 0.54, 21.535], [4.132, 4.645, 21.525], [4.13, 8.742, 21.518]]}, "structure_relaxed_in_r2scan": {"lattice_angstrom": [[6.157, 0.0, 0.0], [0.0, 12.314, 0.0], [-0.304, 1.594, 37.733]], "species": ["Te", "Te", "Te", "Te", "Si", "Si", "Si", "Si", "Si", "Si", "Si", "Si", "C", "C", "C", "C", "C", "C", "C", "C", "Si", "Si", "Si", "Si", "Si", "Si", "Si", "Si", "C", "C", "C", "C", "C", "C", "C", "C", "Si", "Si", "Si", "Si", "Si", "Si", "Si", "Si", "C", "C", "C", "C", "C", "C", "C", "C", "Si", "Si", "Si", "Si", "Si", "Si", "Si", "Si", "C", "C", "C", "C", "C", "C", "C", "C", "Si", "Si", "Si", "Si", "Si", "Si", "Si", "Si", "C", "C", "C", "C", "C", "C", "C", "C", "Si", "Si", "Si", "Si", "Si", "Si", "Si", "Si", "C", "C", "C", "C", "C", "C", "C", "C", "Si", "Si", "Si", "Si", "Si", "Si", "Si", "Si", "C", "C", "C", "C", "C", "C", "C", "C", "Si", "Si", "Si", "Si", "Si", "Si", "Si", "Si", "C", "C", "C", "C", "C", "C", "C", "C", "Si", "Si", "Si", "Si", "Si", "Si", "Si", "Si", "C", "C", "C", "C", "C", "C", "C", "C", "Si", "Si", "Si", "Si", "Si", "Si", "Si", "Si", "Te", "Te", "Te", "Te", "Te", "Te", "Te", "Te", "Te", "Te", "Te", "Zr", "Zr", "Zr", "Te", "Te", "Te", "Te", "Te", "Te", "Zr", "Zr", "Zr", "Te", "Te", "Te", "Te", "Te", "Te"], "cartesian_positions_angstrom": [[0.0, 4.617, -12.179], [3.079, 1.539, -12.176], [0.0, 10.775, -12.175], [3.079, 7.697, -12.172], [4.346, 4.618, -10.338], [4.89, 1.538, -10.337], [1.811, 4.618, -10.338], [1.268, 1.538, -10.337], [1.812, 10.774, -10.335], [4.89, 7.697, -10.334], [4.346, 10.774, -10.335], [1.268, 7.697, -10.334], [1.539, 3.078, -9.267], [4.618, 3.078, -9.267], [4.618, -0.001, -9.265], [4.618, 9.235, -9.263], [1.539, 6.156, -9.265], [1.539, -0.001, -9.265], [4.618, 6.156, -9.265], [1.539, 9.235, -9.263], [3.079, 3.05, -8.174], [3.079, 0.028, -8.172], [0.0, 3.107, -8.174], [0.0, 6.128, -8.172], [3.079, 6.185, -8.173], [3.079, 9.207, -8.171], [0.0, 9.264, -8.171], [6.157, 12.285, -8.172], [3.079, 4.617, -7.096], [0.0, 7.696, -7.095], [0.0, 1.539, -7.096], [3.079, 10.775, -7.095], [3.079, 1.539, -7.065], [3.079, 7.696, -7.064], [0.0, 4.617, -7.065], [0.0, 10.775, -7.064], [4.624, 1.539, -5.991], [1.546, 4.617, -5.991], [4.624, 7.696, -5.991], [4.612, 4.617, -5.991], [1.533, 1.539, -5.991], [4.612, 10.775, -5.99], [1.533, 7.696, -5.991], [1.546, 10.775, -5.99], [1.539, 0.0, -4.899], [1.539, 3.078, -4.899], [1.539, 6.157, -4.899], [1.539, 9.235, -4.899], [4.618, 0.0, -4.899], [4.618, 3.078, -4.899], [4.618, 6.157, -4.899], [4.618, 9.235, -4.899], [3.079, 9.236, -3.81], [3.079, 0.0, -3.81], [3.079, 3.079, -3.81], [3.079, 6.157, -3.81], [6.157, 9.236, -3.81], [6.157, 0.0, -3.81], [6.157, 3.079, -3.81], [0.0, 6.157, -3.81], [3.079, 10.775, -2.721], [3.079, 1.539, -2.721], [3.079, 4.618, -2.721], [3.079, 7.696, -2.721], [6.157, 10.775, -2.721], [6.157, 1.539, -2.721], [6.157, 4.618, -2.721], [0.0, 7.696, -2.721], [4.618, 7.696, -1.633], [4.618, 10.775, -1.633], [4.618, 1.539, -1.633], [4.618, 4.618, -1.633], [1.539, 7.696, -1.633], [1.539, 10.775, -1.633], [1.539, 1.539, -1.633], [1.539, 4.618, -1.633], [4.618, 9.236, -0.544], [4.618, 0.0, -0.544], [4.618, 3.079, -0.544], [4.618, 6.157, -0.544], [1.539, 9.236, -0.544], [1.539, 0.0, -0.544], [1.539, 3.079, -0.544], [1.539, 6.157, -0.544], [0.0, 6.157, 0.544], [0.0, 9.236, 0.544], [0.0, 0.0, 0.544], [0.0, 3.079, 0.544], [3.079, 6.157, 0.544], [3.079, 9.236, 0.544], [3.079, 0.0, 0.544], [3.079, 3.079, 0.544], [0.0, 7.696, 1.633], [0.0, 10.775, 1.633], [0.0, 1.539, 1.633], [0.0, 4.618, 1.633], [3.079, 7.696, 1.633], [3.079, 10.775, 1.633], [3.079, 1.539, 1.633], [3.079, 4.618, 1.633], [1.539, 4.618, 2.721], [1.539, 7.696, 2.721], [1.539, 10.775, 2.721], [1.539, 1.539, 2.721], [4.618, 4.618, 2.721], [4.618, 7.696, 2.721], [4.618, 10.775, 2.721], [4.618, 1.539, 2.721], [1.539, 6.157, 3.81], [1.539, 9.236, 3.81], [1.539, 0.0, 3.81], [1.539, 3.079, 3.81], [4.618, 6.157, 3.81], [4.618, 9.236, 3.81], [4.618, 0.0, 3.81], [4.618, 3.079, 3.81], [3.078, 3.092, 4.91], [3.078, 6.144, 4.91], [3.078, 9.238, 4.887], [3.078, -0.001, 4.887], [6.157, 3.086, 4.913], [6.157, 6.15, 4.913], [6.157, 9.227, 4.88], [-0.0, 0.009, 4.88], [6.157, 10.775, 5.932], [3.078, 7.691, 5.974], [3.078, 1.546, 5.975], [3.078, 10.775, 5.968], [6.157, 7.692, 5.988], [6.157, 1.544, 5.988], [3.078, 4.618, 6.055], [6.157, 4.618, 6.055], [4.649, 10.775, 7.023], [1.508, 10.775, 7.023], [1.55, 7.712, 7.062], [4.606, 7.712, 7.062], [1.55, 1.525, 7.063], [4.606, 1.525, 7.063], [4.621, 4.618, 7.173], [1.536, 4.618, 7.173], [1.533, 9.256, 8.112], [4.624, 9.256, 8.112], [1.533, 12.295, 8.113], [4.624, 12.295, 8.113], [4.619, 6.209, 8.235], [1.538, 6.209, 8.235], [4.619, 3.028, 8.236], [1.537, 3.027, 8.236], [3.078, 9.604, 9.129], [3.078, 11.947, 9.129], [-0.0, 9.016, 9.185], [6.157, 0.222, 9.184], [6.157, 6.561, 9.314], [6.157, 2.676, 9.316], [3.078, 6.349, 9.294], [3.078, 2.887, 9.294], [0.002, 10.776, 11.032], [-0.003, 4.626, 11.174], [3.082, 8.123, 11.109], [3.082, 1.114, 11.11], [3.074, 4.618, 11.058], [4.458, 10.8, 14.862], [4.456, 2.6, 14.873], [4.456, 6.684, 14.874], [1.119, 10.8, 14.919], [1.091, 2.591, 14.854], [1.09, 6.692, 14.852], [5.854, 0.539, 16.606], [5.858, 4.642, 16.604], [5.854, 8.747, 16.604], [2.776, 0.543, 17.718], [2.776, 4.641, 17.714], [2.777, 8.743, 17.715], [5.85, 10.8, 18.732], [5.856, 2.589, 18.731], [5.856, 6.695, 18.728], [2.777, 10.8, 19.845], [2.776, 2.593, 19.85], [2.776, 6.692, 19.846], [1.383, 0.537, 21.576], [1.381, 4.642, 21.579], [1.381, 8.746, 21.568], [4.168, 0.539, 21.578], [4.171, 4.644, 21.576], [4.171, 8.747, 21.567]]}}], "notes_on_the_results": {"notes": ["at electron barriers under 0.02 eV the Fermi level is inside r²SCAN's own conduction band, whose electrons may hold the barrier up", "the search could add or remove atoms at the chemical potentials given, as if from a reservoir, and the interface energy includes what that gained; had the two crystals been their only source, with pure elements left over, the same cells would give 2.23 J/m², or less if those elements reacted in turn"]}, "run_times": ["structure search with the learned potential PET-MAD (185 atoms): 1,272 s on 16 vCPUs (AMD EPYC).", "r²SCAN relaxation in our DFT code (185 atoms): 771 s on 16 vCPUs (Intel Xeon).", "r²SCAN single point in our DFT code (185 atoms): 301 s on 16 vCPUs (AMD EPYC)."]}